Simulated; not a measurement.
{"formula": "SrCu3Al2", "space_group": "Cmcm", "property": "relaxed structure and formation energy", "method": {"name": "r²SCAN", "program": "dft", "known_error": "On alloys and other crystals with few anions or none in our tests, it missed measured formation enthalpies by 0.05 eV per atom and volumes by 1.5% on average. Its competing phases and elements may have used any of our builds. Put on one zero, their energies agreed within 0.13 meV per atom in nine of ten, but about one magnetic run in fifty ended in another state."}, "notes": ["A learned potential took the relaxation's first steps, and DFT finished it. No distortion of lower symmetry was looked for, except any that an order of spins or orbitals brings, so the crystal may be unstable against one.", "The hull is built from a list of measured and predicted phases of these elements, in the same method. Most of those were relaxed by a learned potential and then loosely by DFT, which in a few left the potential's cell as it was.", "In our tests the cohesive energies of 22 transition metals missed by 0.4 eV per atom on average, and a compound carries its elements' errors in proportion.", "The states at the Fermi level are averaged over about 0.1 eV.", "A label such as Cu1 counts that element's sites, in the structure's order.", "The formation energy is relative to fcc Sr (ferromagnetic in r²SCAN, unlike the real metal; the moments lower that metal by about 8 meV per Sr atom), fcc Cu and fcc Al."], "values": {"formation_energy_eV_per_atom": -0.272, "energy_above_hull_meV_per_atom": 29, "cohesive_energy_eV_per_atom": 3.72, "band_gap_eV": 0.0, "states_at_fermi_level_per_eV_per_atom": 0.41, "unenhanced_sommerfeld_coefficient_mJ_per_K2_per_mol_of_atoms": 0.98, "density_g_per_cm3": 5.14, "volume_Å3_per_atom": 17.88, "magnetic_order": "none", "dimensions_of_bonding": 3, "is_polar": false, "nearest_neighbours_Å": {"Cu–Al": 2.49, "Cu–Cu": 2.52, "Sr–Cu": 3.17}, "neighbours": {"Sr": "11 Cu (9 at 3.17 to 3.31 and 2 at 3.87 Å), 8 Al (4 at 3.56 and 4 at 3.58 Å) and 2 Sr at 3.92 Å", "Cu1": "4 Cu (2 at 2.52 and 2 at 2.90 Å), 4 Al at 2.53 Å and 3 Sr (1 at 3.20 and 2 at 3.27 Å)", "Cu2": "4 Al (2 at 2.49 and 2 at 2.54 Å), 3 Cu (1 at 2.52 and 2 at 2.86 Å) and 4 Sr (1 at 3.17, 2 at 3.31 and 1 at 3.87 Å)", "Al": "6 Cu (2 at 2.49, 2 at 2.53 and 2 at 2.54 Å), 2 Al at 2.62 Å and 4 Sr (2 at 3.56 and 2 at 3.58 Å) [distorted icosahedron]"}, "lowest_mixture_of_other_formulas": [{"formula": "SrCu2Al", "space_group": "R-3m", "share_of_atoms": 0.533, "formation_energy_eV_per_atom": -0.258, "structure_is_by_analogy": true}, {"formula": "SrCu7Al6", "space_group": "Cmcm", "share_of_atoms": 0.467, "formation_energy_eV_per_atom": -0.351, "structure_is_by_analogy": true}], "energy_above_that_mixture_meV_per_atom": 29}, "structure": {"cell": {"a": 10.137, "b": 8.082, "c": 5.237}, "sites": [["Sr", "4c", 0, 0.1804, 0.25], ["Cu", "4c", 0, 0.5765, 0.25], ["Cu", "8g", 0.1954, 0.7696, 0.25], ["Al", "8e", 0.2952, 0, 0]], "relaxed_in": "r²SCAN", "before_relaxation": {"source": "a calculated one from the Alexandria database", "space_group": "Cmcm", "cell": {"a": 10.171, "b": 8.121, "c": 5.314}, "sites": [["Sr", "4c", 0, 0.1788, 0.25], ["Cu", "4c", 0, 0.5742, 0.25], ["Cu", "8g", 0.1933, 0.7715, 0.25], ["Al", "8e", 0.2949, 0, 0]]}}, "notes_on_the_results": {"notes": ["Another structure of this formula, one built by analogy with a form of SrAu₃Al₂, in space group Pnma, is level with the crystal, and has nearly the same volume.", "No lower state came from starting with parallel spins."]}, "run_times": {"relaxation_and_ground_state": ["The learned potential PET-MAD, first guess at the structure, which DFT may not use (12 atoms): 15 s on 4 vCPUs (AMD EPYC).", "r²SCAN single point, 4 runs (12 atoms): from 13 s (48 k-points, spin-polarised) to 22 s (180 k-points, spin-polarised, light settings) on 4 vCPUs (AMD EPYC), summing to 73 s.", "r²SCAN single point (12 atoms, 448 k-points): 11 s on 16 vCPUs (AMD EPYC).", "r²SCAN relaxation (12 atoms, 192 k-points, 5 steps): 11 s on 16 vCPUs (AMD EPYC).", "r²SCAN single point with band energies (12 atoms, 200 k-points, bands at 185 k-points): 11 s on 16 vCPUs (AMD EPYC).", "Together these used 15 vCPU-minutes."]}}